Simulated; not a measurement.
{"formula": "CdHf(BO3)2", "space_group": "R-3", "property": "refractive index and optical absorption", "method": {"name": "r²SCAN by independent particles, moved to HSE06's gap, without excitons, local fields, phonons or spin–orbit coupling", "program": "dft", "known_error": "In our tests on 54 crystals with direct gaps over 1.2 eV, it missed the refractive index measured below the gap by 3% on average, while Abbe numbers were about a quarter too high, and absorption near the edge was often only half the measured."}, "notes": ["The remaining notes are on the crystal's structure and ground state.", "The gap in r²SCAN is typically 20 to 30% too narrow, by our tests."], "structure": {"cell": {"a": 4.899, "c": 15.693}, "sites": [["Cd", "3a", 0, 0, 0], ["Hf", "3b", 0, 0, 0.5], ["B", "6c", 0, 0, 0.2455], ["O", "18f", 0.0291, 0.2942, 0.2451]], "relaxed_in": "r²SCAN", "starting_structure": "a guess, made by putting other elements into another crystal's structure, and relaxing or resizing it with learned potentials"}, "values": {"refractive_index_at_long_wavelengths": 1.83, "electronic_permittivity": 3.35, "refractive_index_at_589_nm": 1.85, "refractive_index_at_589_nm_by_polarisation": {"across c": 1.88, "along c": 1.8}, "birefringence_at_long_wavelengths": 0.074, "birefringence_at_589_nm": 0.077, "abbe_number": 53, "onset_of_direct_absorption_at_1_per_μm_eV": 6.37, "onset_above_band_gap_eV": 0.66, "onset_of_direct_absorption_at_10_per_μm_eV": 6.77, "direct_absorption_at_589_nm_per_μm": 0, "efficiency_of_an_ideal_solar_cell_0.5_μm_thick_by_direct_absorption_percent": 0.0}, "ground_state": {"method": "r²SCAN", "program": "dft", "energy_above_hull_meV_per_atom": 0, "magnetic_order": "none"}, "notes_on_the_results": {"notes": ["Every transition is moved up by 1.14 eV, which makes the least direct gap 6.31 eV, as in HSE06. The band gap in HSE06 is 5.72 eV, and without phonons nothing is absorbed between the two.", "The transition across r²SCAN's least direct gap, at Γ, is allowed: its Kane energy 2|p|²/m is 1.73 eV, as a mean over polarisations (2.6 across c and 0.00 along c). That is summed over the 2 transitions within about 0.03 eV of the lowest.", "Some polarisation reaches 1 per μm at 6.34 eV, and at 6.70 eV all of them do, a spread of 0.36 eV. By axis, it is first reached at 6.34 eV across c and 6.70 eV along c.", "Up to 13 eV, the mean ε₂, smoothed by 0.1 eV, has peaks of 5.1 at 7.9 eV and 3.9 at 10.9 eV.", "The onsets share the error of HSE06's gap. In our tests on crystals other than halides to which it gave 4 to 6 eV, HSE06 missed 14 measured band gaps by 0.4 eV on average, nearly always too narrow, and 28 edges of absorption by as much, either way."]}, "run_times": {"this_property": ["HSE06 single point (10 atoms, 4×4×4 k-mesh): 8 s on 16 vCPUs (AMD EPYC).", "r²SCAN single point with independent-particle optics (10 atoms, 196 k-points, 76 bands, k·p interpolation between the k-points): 30 s on 4 vCPUs (AMD EPYC).", "r²SCAN single point with independent-particle optics (10 atoms, 196 k-points, 1 k-point for the optics, 23 empty bands): 9 s on 4 vCPUs (AMD EPYC).", "Together these used 4.7 vCPU-minutes."]}}